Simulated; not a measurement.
{"material": "amorphous B₀.₇Sr₀.₃O₁.₃₅ on 4H-SiC", "family": "amorphous insulators on GaN and silicon carbide", "design": {"channel": "4H-SiC", "host": "B", "guest": "Sr", "share": 0.3, "nitrogen": 0}, "what": "one periodic stack of amorphous B₀.₇Sr₀.₃O₁.₃₅ and 4H-SiC(0001), with two interfaces", "formula": "Sr15B34C120H24O78Si120", "method": "Quenched from the melt with the learned potential PET-MAD, and partly relaxed in r²SCAN with the channel's inner planes held. The barriers use this stack's line-up, HSE06 edges for the channel, and dielectric-dependent PBE0 edges for the vibrating glass. The channel is two mirrored halves, whose backs are capped with hydrogen and face each other across a gap.", "check_against_measurements": {"summary": "Barriers for holes were compared with 18 photoemission values from three groups, mostly of simple oxides on GaN. A change of insulator within one group's values was 0.63 eV off, against 1.03 eV for predicting no change, but among the metal oxides alone it was hardly better than predicting no change. Barriers for electrons failed the same check (1.6 eV off, no better than no change), and oxynitrides, the interface's own dipole and the other properties are unchecked.", "properties": {"barrier for holes": {"bar": "missed, with an error in a change of 0.63 eV, where 0.5 was allowed and predicting no change gives 1.03", "least_change_taken_as_resolved": "0.65 eV"}}, "failed": {"barrier for electrons": "an error in a change of 1.63 eV, against a bar of 0.50 and 1.60 for predicting no change"}}, "known_limit": "Against 12 measured cases on GaN and SiC, ten of this method's conduction edges were within about 0.8 eV, as often high as low. MgO's was about 3 eV too low, and that of an oxide of Al and Ti 1.5 eV too high. So a change in the barrier for electrons between insulators was no better than predicting none.", "caveats": ["By our own rule, a cell is partly crystallised if its cations' strongest Bragg peak is over half a perfect crystal's. Glassy ones have 0.15 to 0.4 of it, and some lie between.", "The hybrid's gaps of these glasses can miss those of real films by about 2 eV either way. Silica's is 9.9 eV against a measured 8.9 (Afanas'ev and Stesmans, 2000), and MgO's barriers on GaN are 2.3 eV for holes and 0.1 for electrons, against a measured 1.2 and 2.8 (Supardan and colleagues, 2019)."], "quench_ps": 13.8, "partly_crystallised": false, "strongest_bragg_peak_of_the_cations": 0.135, "barriers_ev": {"electrons": 1.273, "holes": 3.519}, "r2scan_gap_at_one_k_point_ev": 2.532, "largest_force_left_ev_angstrom": 1.338, "structure_from_learned_potential": {"lattice_angstrom": [[9.228, 5.328, 0.0], [-9.228, 5.328, 0.0], [0.0, 0.0, 49.325]], "sites_fractional": [["Si", 0.9996, 0.4954, 0.5567], ["Si", 0.1626, 0.8351, 0.5553], ["Si", 0.9998, 0.9945, 0.5567], ["Si", 0.161, 0.3355, 0.5564], ["Si", 0.3398, 0.6706, 0.5571], ["Si", 0.3384, 0.1763, 0.555], ["Si", 0.5025, 0.5133, 0.5569], ["Si", 0.6665, 0.8354, 0.5557], ["Si", 0.4989, 0.0036, 0.5566], ["Si", 0.6645, 0.3396, 0.5542], ["Si", 0.8381, 0.6724, 0.554], ["Si", 0.8378, 0.1725, 0.5556], ["C", 0.1683, 0.6675, 0.545], ["C", 0.3332, 0.0038, 0.5437], ["C", 0.1661, 0.168, 0.5447], ["C", 0.3319, 0.5017, 0.5436], ["C", 0.5007, 0.8385, 0.5431], ["C", 0.501, 0.3432, 0.5423], ["C", 0.6696, 0.6712, 0.5424], ["C", 0.835, 0.0022, 0.5442], ["C", 0.6662, 0.1698, 0.544], ["C", 0.8353, 0.5015, 0.5433], ["C", 0.0017, 0.8358, 0.5408], ["C", 0.9995, 0.3352, 0.5413], ["Si", 0.1671, 0.6662, 0.5054], ["Si", 0.3332, 0.0004, 0.5048], ["Si", 0.1662, 0.1667, 0.5053], ["Si", 0.3329, 0.5002, 0.5051], ["Si", 0.4999, 0.8343, 0.5048], ["Si", 0.5, 0.3358, 0.5043], ["Si", 0.6669, 0.6673, 0.5045], ["Si", 0.8337, 0.0001, 0.5051], ["Si", 0.6665, 0.1668, 0.5049], ["Si", 0.8339, 0.5, 0.5046], ["Si", 0.0002, 0.8341, 0.5037], ["Si", 0.0001, 0.3339, 0.5041], ["C", 0.1667, 0.5, 0.4919], ["C", 0.3333, 0.8333, 0.4919], ["C", 0.1667, 1.0, 0.4919], ["C", 0.3333, 0.3333, 0.4919], ["C", 0.5, 0.6667, 0.4919], ["C", 0.5, 0.1667, 0.4919], ["C", 0.6667, 0.5, 0.4919], ["C", 0.8333, 0.8333, 0.4919], ["C", 0.6667, 1.0, 0.4919], ["C", 0.8333, 0.3333, 0.4919], ["C", 0.0, 0.6667, 0.4919], ["C", 0.0, 0.1667, 0.4919], ["Si", 0.1667, 0.5, 0.4535], ["Si", 0.3333, 0.8333, 0.4535], ["Si", 0.1667, 1.0, 0.4535], ["Si", 0.3333, 0.3333, 0.4535], ["Si", 0.5, 0.6667, 0.4535], ["Si", 0.5, 0.1667, 0.4535], ["Si", 0.6667, 0.5, 0.4535], ["Si", 0.8333, 0.8333, 0.4535], ["Si", 0.6667, 1.0, 0.4535], ["Si", 0.8333, 0.3333, 0.4535], ["Si", 0.0, 0.6667, 0.4535], ["Si", 0.0, 0.1667, 0.4535], ["C", 0.1667, 0.6667, 0.4407], ["C", 0.3333, 0.0, 0.4407], ["C", 0.1667, 0.1667, 0.4407], ["C", 0.3333, 0.5, 0.4407], ["C", 0.5, 0.8333, 0.4407], ["C", 0.5, 0.3333, 0.4407], ["C", 0.6667, 0.6667, 0.4407], ["C", 0.8333, 0.0, 0.4407], ["C", 0.6667, 0.1667, 0.4407], ["C", 0.8333, 0.5, 0.4407], ["C", 0.0, 0.8333, 0.4407], ["C", 0.0, 0.3333, 0.4407], ["Si", 0.1667, 0.6667, 0.4024], ["Si", 0.3333, 0.0, 0.4024], ["Si", 0.1667, 0.1667, 0.4024], ["Si", 0.3333, 0.5, 0.4024], ["Si", 0.5, 0.8333, 0.4024], ["Si", 0.5, 0.3333, 0.4024], ["Si", 0.6667, 0.6667, 0.4024], ["Si", 0.8333, 0.0, 0.4024], ["Si", 0.6667, 0.1667, 0.4024], ["Si", 0.8333, 0.5, 0.4024], ["Si", 0.0, 0.8333, 0.4024], ["Si", 0.0, 0.3333, 0.4024], ["C", 1.0, 0.5, 0.3898], ["C", 0.1667, 0.8333, 0.3898], ["C", 0.0, 0.0, 0.3898], ["C", 0.1667, 0.3333, 0.3898], ["C", 0.3333, 0.6667, 0.3898], ["C", 0.3333, 0.1667, 0.3898], ["C", 0.5, 0.5, 0.3898], ["C", 0.6667, 0.8333, 0.3898], ["C", 0.5, 1.0, 0.3898], ["C", 0.6667, 0.3333, 0.3898], ["C", 0.8333, 0.6667, 0.3898], ["C", 0.8333, 0.1667, 0.3898], ["Si", 1.0, 0.5, 0.3514], ["Si", 0.1667, 0.8333, 0.3514], ["Si", 0.0, 0.0, 0.3514], ["Si", 0.1667, 0.3333, 0.3514], ["Si", 0.3333, 0.6667, 0.3514], ["Si", 0.3333, 0.1667, 0.3514], ["Si", 0.5, 0.5, 0.3514], ["Si", 0.6667, 0.8333, 0.3514], ["Si", 0.5, 1.0, 0.3514], ["Si", 0.6667, 0.3333, 0.3514], ["Si", 0.8333, 0.6667, 0.3514], ["Si", 0.8333, 0.1667, 0.3514], ["C", 0.1667, 0.6667, 0.3386], ["C", 0.3333, 0.0, 0.3386], ["C", 0.1667, 0.1667, 0.3386], ["C", 0.3333, 0.5, 0.3386], ["C", 0.5, 0.8333, 0.3386], ["C", 0.5, 0.3333, 0.3386], ["C", 0.6667, 0.6667, 0.3386], ["C", 0.8333, 0.0, 0.3386], ["C", 0.6667, 0.1667, 0.3386], ["C", 0.8333, 0.5, 0.3386], ["C", 0.0, 0.8333, 0.3386], ["C", 0.0, 0.3333, 0.3386], ["H", 0.1667, 0.6667, 0.3169], ["H", 0.3333, 0.0, 0.3169], ["H", 0.1667, 0.1667, 0.3169], ["H", 0.3333, 0.5, 0.3169], ["H", 0.5, 0.8333, 0.3169], ["H", 0.5, 0.3333, 0.3169], ["H", 0.6667, 0.6667, 0.3169], ["H", 0.8333, 0.0, 0.3169], ["H", 0.6667, 0.1667, 0.3169], ["H", 0.8333, 0.5, 0.3169], ["H", 0.0, 0.8333, 0.3169], ["H", 0.0, 0.3333, 0.3169], ["Si", 0.0008, 0.5058, 0.0002], ["Si", 0.1649, 0.8294, 0.001], ["Si", 0.0035, 0.0019, 0.0012], ["Si", 0.1734, 0.3392, 0.9992], ["Si", 0.3349, 0.6694, 0.0031], ["Si", 0.3285, 0.1625, 0.001], ["Si", 0.4949, 0.5005, 0.9994], ["Si", 0.665, 0.8385, 0.9993], ["Si", 0.5033, 0.9996, 0.0014], ["Si", 0.6639, 0.3347, 0.9963], ["Si", 0.8334, 0.6701, 0.9981], ["Si", 0.837, 0.1709, 0.9976], ["C", 0.1667, 0.6673, 0.0144], ["C", 0.3335, 0.998, 0.0125], ["C", 0.1671, 0.1698, 0.0134], ["C", 0.3339, 0.5021, 0.0138], ["C", 0.5016, 0.8349, 0.0144], ["C", 0.4969, 0.3327, 0.0114], ["C", 0.6641, 0.6685, 0.0112], ["C", 0.8351, 0.0015, 0.0119], ["C", 0.6687, 0.1703, 0.0117], ["C", 0.8308, 0.5006, 0.0115], ["C", 0.0011, 0.8343, 0.0129], ["C", 0.004, 0.338, 0.0112], ["Si", 0.1661, 0.6665, 0.0519], ["Si", 0.3334, 0.9996, 0.0512], ["Si", 0.1667, 0.1677, 0.0514], ["Si", 0.3333, 0.4998, 0.0515], ["Si", 0.501, 0.8338, 0.0518], ["Si", 0.5, 0.3334, 0.0503], ["Si", 0.6662, 0.6671, 0.0502], ["Si", 0.8333, 0.0002, 0.0505], ["Si", 0.6678, 0.1683, 0.0502], ["Si", 0.8322, 0.4995, 0.0501], ["Si", 0.9998, 0.833, 0.051], ["Si", 0.0005, 0.334, 0.0502], ["C", 0.1667, 0.5, 0.0637], ["C", 0.3333, 0.8333, 0.0637], ["C", 0.1667, 1.0, 0.0637], ["C", 0.3333, 0.3333, 0.0637], ["C", 0.5, 0.6667, 0.0637], ["C", 0.5, 0.1667, 0.0637], ["C", 0.6667, 0.5, 0.0637], ["C", 0.8333, 0.8333, 0.0637], ["C", 0.6667, 1.0, 0.0637], ["C", 0.8333, 0.3333, 0.0637], ["C", 0.0, 0.6667, 0.0637], ["C", 0.0, 0.1667, 0.0637], ["Si", 0.1667, 0.5, 0.1021], ["Si", 0.3333, 0.8333, 0.1021], ["Si", 0.1667, 1.0, 0.1021], ["Si", 0.3333, 0.3333, 0.1021], ["Si", 0.5, 0.6667, 0.1021], ["Si", 0.5, 0.1667, 0.1021], ["Si", 0.6667, 0.5, 0.1021], ["Si", 0.8333, 0.8333, 0.1021], ["Si", 0.6667, 1.0, 0.1021], ["Si", 0.8333, 0.3333, 0.1021], ["Si", 0.0, 0.6667, 0.1021], ["Si", 0.0, 0.1667, 0.1021], ["C", 0.1667, 0.6667, 0.1149], ["C", 0.3333, 0.0, 0.1149], ["C", 0.1667, 0.1667, 0.1149], ["C", 0.3333, 0.5, 0.1149], ["C", 0.5, 0.8333, 0.1149], ["C", 0.5, 0.3333, 0.1149], ["C", 0.6667, 0.6667, 0.1149], ["C", 0.8333, 0.0, 0.1149], ["C", 0.6667, 0.1667, 0.1149], ["C", 0.8333, 0.5, 0.1149], ["C", 0.0, 0.8333, 0.1149], ["C", 0.0, 0.3333, 0.1149], ["Si", 0.1667, 0.6667, 0.1531], ["Si", 0.3333, 0.0, 0.1531], ["Si", 0.1667, 0.1667, 0.1531], ["Si", 0.3333, 0.5, 0.1531], ["Si", 0.5, 0.8333, 0.1531], ["Si", 0.5, 0.3333, 0.1531], ["Si", 0.6667, 0.6667, 0.1531], ["Si", 0.8333, 0.0, 0.1531], ["Si", 0.6667, 0.1667, 0.1531], ["Si", 0.8333, 0.5, 0.1531], ["Si", 0.0, 0.8333, 0.1531], ["Si", 0.0, 0.3333, 0.1531], ["C", 1.0, 0.5, 0.1658], ["C", 0.1667, 0.8333, 0.1658], ["C", 0.0, 0.0, 0.1658], ["C", 0.1667, 0.3333, 0.1658], ["C", 0.3333, 0.6667, 0.1658], ["C", 0.3333, 0.1667, 0.1658], ["C", 0.5, 0.5, 0.1658], ["C", 0.6667, 0.8333, 0.1658], ["C", 0.5, 1.0, 0.1658], ["C", 0.6667, 0.3333, 0.1658], ["C", 0.8333, 0.6667, 0.1658], ["C", 0.8333, 0.1667, 0.1658], ["Si", 1.0, 0.5, 0.2042], ["Si", 0.1667, 0.8333, 0.2042], ["Si", 0.0, 0.0, 0.2042], ["Si", 0.1667, 0.3333, 0.2042], ["Si", 0.3333, 0.6667, 0.2042], ["Si", 0.3333, 0.1667, 0.2042], ["Si", 0.5, 0.5, 0.2042], ["Si", 0.6667, 0.8333, 0.2042], ["Si", 0.5, 1.0, 0.2042], ["Si", 0.6667, 0.3333, 0.2042], ["Si", 0.8333, 0.6667, 0.2042], ["Si", 0.8333, 0.1667, 0.2042], ["C", 0.1667, 0.6667, 0.217], ["C", 0.3333, 0.0, 0.217], ["C", 0.1667, 0.1667, 0.217], ["C", 0.3333, 0.5, 0.217], ["C", 0.5, 0.8333, 0.217], ["C", 0.5, 0.3333, 0.217], ["C", 0.6667, 0.6667, 0.217], ["C", 0.8333, 0.0, 0.217], ["C", 0.6667, 0.1667, 0.217], ["C", 0.8333, 0.5, 0.217], ["C", 0.0, 0.8333, 0.217], ["C", 0.0, 0.3333, 0.217], ["H", 0.1667, 0.6667, 0.2387], ["H", 0.3333, 0.0, 0.2387], ["H", 0.1667, 0.1667, 0.2387], ["H", 0.3333, 0.5, 0.2387], ["H", 0.5, 0.8333, 0.2387], ["H", 0.5, 0.3333, 0.2387], ["H", 0.6667, 0.6667, 0.2387], ["H", 0.8333, 0.0, 0.2387], ["H", 0.6667, 0.1667, 0.2387], ["H", 0.8333, 0.5, 0.2387], ["H", 0.0, 0.8333, 0.2387], ["H", 0.0, 0.3333, 0.2387], ["O", 0.7906, 0.8013, 0.9072], ["B", 0.8368, 0.8207, 0.8828], ["Sr", 0.4664, 0.2735, 0.6818], ["Sr", 0.8565, 0.9513, 0.6324], ["B", 0.2931, 0.6297, 0.9451], ["O", 0.5819, 0.512, 0.881], ["O", 0.1236, 0.148, 0.7395], ["O", 0.5871, 0.2007, 0.8756], ["O", 0.0903, 0.3474, 0.6727], ["O", 0.6406, 0.3421, 0.588], ["O", 0.9535, 0.4303, 0.7298], ["O", 0.6218, 0.4981, 0.6514], ["O", 0.8615, 0.7345, 0.7205], ["B", 0.5351, 0.7035, 0.743], ["B", 0.7676, 0.6155, 0.7116], ["O", 0.7867, 0.1708, 0.7156], ["B", 0.9935, 0.3198, 0.5995], ["O", 0.6083, 0.8479, 0.7374], ["B", 0.4879, 0.5462, 0.8756], ["Sr", 0.2044, 0.7076, 0.6255], ["O", 0.3524, 0.9849, 0.8891], ["B", 0.5964, 0.9431, 0.953], ["O", 0.5099, 0.5519, 0.5894], ["O", 0.1597, 0.8059, 0.9673], ["O", 0.5119, 0.1865, 0.6236], ["O", 0.5338, 0.7067, 0.6289], ["O", 0.4638, 0.9532, 0.8557], ["B", 0.1579, 0.4087, 0.7903], ["O", 0.6884, 0.2502, 0.815], ["O", 0.993, 0.465, 0.5901], ["B", 0.2392, 0.1823, 0.7226], ["B", 0.9368, 0.4206, 0.8439], ["B", 0.6714, 0.6265, 0.6609], ["O", 0.3291, 0.5413, 0.9322], ["O", 0.6449, 0.8175, 0.5885], ["Sr", 0.4956, 0.1388, 0.9325], ["O", 0.4911, 0.0114, 0.5903], ["O", 0.9216, 0.5237, 0.8357], ["O", 0.3869, 0.8195, 0.7958], ["B", 0.836, 0.0736, 0.7857], ["B", 0.5078, 0.972, 0.6629], ["O", 0.0325, 0.0144, 0.9676], ["B", 0.1415, 0.7479, 0.751], ["O", 0.8366, 0.6824, 0.9661], ["O", 0.9516, 0.3231, 0.8556], ["O", 0.6457, 0.3341, 0.9638], ["B", 0.1646, 0.0753, 0.9548], ["Sr", 0.7741, 0.503, 0.761], ["B", 0.3395, 0.4285, 0.9496], ["O", 0.3552, 0.1691, 0.7253], ["O", 0.8617, 0.1946, 0.5883], ["O", 0.1605, 0.0889, 0.9271], ["O", 0.2072, 0.3507, 0.9663], ["Sr", 0.6554, 0.422, 0.8409], ["O", 0.393, 0.5774, 0.8684], ["O", 0.3496, 0.3337, 0.9291], ["O", 0.1367, 0.8306, 0.5882], ["B", 0.4792, 0.0463, 0.6165], ["Sr", 0.832, 0.9547, 0.7113], ["O", 0.1227, 0.2634, 0.9048], ["O", 0.618, 0.982, 0.9272], ["B", 0.4812, 0.0674, 0.8737], ["O", 0.8666, 0.688, 0.5866], ["O", 0.0177, 0.5065, 0.6525], ["O", 0.5077, 0.9835, 0.9682], ["O", 0.535, 0.6977, 0.8028], ["Sr", 0.8821, 0.0501, 0.9294], ["O", 0.9923, 0.0906, 0.6724], ["B", 0.9234, 0.8684, 0.8485], ["Sr", 0.1681, 0.5019, 0.8908], ["B", 0.9923, 0.9963, 0.8057], ["B", 0.8695, 0.2984, 0.7232], ["O", 0.5029, 0.057, 0.6816], ["O", 0.6584, 0.5609, 0.8015], ["O", 0.6156, 0.6506, 0.7605], ["O", 0.3493, 0.6746, 0.6607], ["O", 0.1275, 0.3325, 0.5887], ["O", 0.4324, 0.9471, 0.6367], ["B", 0.5148, 0.686, 0.6], ["B", 0.4829, 0.7504, 0.6507], ["O", 0.6743, 0.4806, 0.7082], ["Sr", 0.2234, 0.5661, 0.7041], ["O", 0.8995, 0.7566, 0.8656], ["O", 0.5788, 0.8916, 0.6626], ["O", 0.4045, 0.6039, 0.7349], ["O", 0.1961, 0.666, 0.9331], ["B", 0.2116, 0.2358, 0.9188], ["O", 0.9941, 0.9559, 0.5893], ["O", 0.9282, 0.1278, 0.7647], ["O", 0.854, 0.9319, 0.8624], ["O", 0.6555, 0.2403, 0.7662], ["O", 0.6518, 0.8615, 0.966], ["O", 0.2964, 0.1274, 0.9676], ["O", 0.091, 0.0599, 0.7863], ["O", 0.9856, 0.7971, 0.6271], ["B", 0.0979, 0.2211, 0.6794], ["O", 0.7115, 0.0764, 0.7899], ["O", 0.0251, 0.5425, 0.9671], ["O", 0.3745, 0.2015, 0.5881], ["O", 0.0029, 0.9061, 0.8252], ["O", 0.2366, 0.7893, 0.7329], ["O", 0.4724, 0.4976, 0.9661], ["O", 0.0471, 0.7028, 0.7699], ["B", 0.1201, 0.6741, 0.9561], ["Sr", 0.6704, 0.5643, 0.9332], ["B", 0.683, 0.1982, 0.7898], ["B", 0.4596, 0.7584, 0.7979], ["B", 0.9982, 0.8205, 0.5996], ["Sr", 0.1453, 0.7324, 0.8173], ["O", 0.734, 0.7503, 0.6708], ["B", 0.3291, 0.8693, 0.8709], ["Sr", 0.5168, 0.0225, 0.7331], ["O", 0.34, 0.6794, 0.9703], ["O", 0.2217, 0.741, 0.8658], ["Sr", 0.7264, 0.0795, 0.8436], ["O", 0.3734, 0.6816, 0.5901], ["O", 0.8436, 0.1699, 0.9656], ["O", 0.1703, 0.3102, 0.7776], ["B", 0.5071, 0.2502, 0.5994], ["B", 0.0795, 0.1574, 0.7665], ["O", 0.8699, 0.0102, 0.8076], ["B", 0.6058, 0.6314, 0.7876], ["B", 0.0282, 0.386, 0.6508], ["O", 0.9846, 0.2989, 0.6282], ["O", 0.1488, 0.5033, 0.8031], ["Sr", 0.8304, 0.5193, 0.6242], ["O", 0.223, 0.2466, 0.6952]]}, "structure_after_r2scan": {"lattice_angstrom": [[9.228, 5.328, 0.0], [-9.228, 5.328, 0.0], [0.0, 0.0, 49.325]], "sites_fractional": [["Si", 0.9993, 0.493, 0.5567], ["Si", 0.1619, 0.8321, 0.5554], ["Si", 0.9983, 0.9907, 0.5572], ["Si", 0.1608, 0.3321, 0.5561], ["Si", 0.3396, 0.6667, 0.5567], ["Si", 0.3371, 0.172, 0.5553], ["Si", 0.5015, 0.5079, 0.5563], ["Si", 0.6659, 0.8316, 0.5556], ["Si", 0.4983, 0.9991, 0.556], ["Si", 0.6633, 0.3347, 0.5544], ["Si", 0.8366, 0.6683, 0.5541], ["Si", 0.837, 0.1693, 0.5553], ["C", 0.1683, 0.6652, 0.5452], ["C", 0.3324, 0.0005, 0.5437], ["C", 0.1653, 0.1646, 0.545], ["C", 0.3311, 0.498, 0.5433], ["C", 0.5006, 0.8351, 0.5429], ["C", 0.5002, 0.3389, 0.5425], ["C", 0.6691, 0.6679, 0.5423], ["C", 0.8342, 0.9992, 0.5443], ["C", 0.6656, 0.1664, 0.5438], ["C", 0.8338, 0.4978, 0.5436], ["C", 0.0006, 0.8326, 0.541], ["C", 0.9992, 0.3328, 0.5413], ["Si", 0.1671, 0.6658, 0.5054], ["Si", 0.3329, 0.9998, 0.5049], ["Si", 0.1661, 0.1659, 0.5053], ["Si", 0.3326, 0.4994, 0.5049], ["Si", 0.4999, 0.8336, 0.5047], ["Si", 0.4999, 0.3351, 0.5044], ["Si", 0.667, 0.6668, 0.5044], ["Si", 0.8337, 0.9994, 0.5052], ["Si", 0.6665, 0.1663, 0.5048], ["Si", 0.8335, 0.4992, 0.5047], ["Si", 0.0001, 0.8336, 0.5039], ["Si", 0.0, 0.3336, 0.5041], ["C", 0.1667, 0.5, 0.4919], ["C", 0.3333, 0.8333, 0.4919], ["C", 0.1667, 1.0, 0.4919], ["C", 0.3333, 0.3333, 0.4919], ["C", 0.5, 0.6667, 0.4919], ["C", 0.5, 0.1667, 0.4919], ["C", 0.6667, 0.5, 0.4919], ["C", 0.8333, 0.8333, 0.4919], ["C", 0.6667, 1.0, 0.4919], ["C", 0.8333, 0.3333, 0.4919], ["C", 0.0, 0.6667, 0.4919], ["C", 0.0, 0.1667, 0.4919], ["Si", 0.1667, 0.5, 0.4535], ["Si", 0.3333, 0.8333, 0.4535], ["Si", 0.1667, 1.0, 0.4535], ["Si", 0.3333, 0.3333, 0.4535], ["Si", 0.5, 0.6667, 0.4535], ["Si", 0.5, 0.1667, 0.4535], ["Si", 0.6667, 0.5, 0.4535], ["Si", 0.8333, 0.8333, 0.4535], ["Si", 0.6667, 1.0, 0.4535], ["Si", 0.8333, 0.3333, 0.4535], ["Si", 0.0, 0.6667, 0.4535], ["Si", 0.0, 0.1667, 0.4535], ["C", 0.1667, 0.6667, 0.4407], ["C", 0.3333, 0.0, 0.4407], ["C", 0.1667, 0.1667, 0.4407], ["C", 0.3333, 0.5, 0.4407], ["C", 0.5, 0.8333, 0.4407], ["C", 0.5, 0.3333, 0.4407], ["C", 0.6667, 0.6667, 0.4407], ["C", 0.8333, 0.0, 0.4407], ["C", 0.6667, 0.1667, 0.4407], ["C", 0.8333, 0.5, 0.4407], ["C", 0.0, 0.8333, 0.4407], ["C", 0.0, 0.3333, 0.4407], ["Si", 0.1667, 0.6667, 0.4024], ["Si", 0.3333, 0.0, 0.4024], ["Si", 0.1667, 0.1667, 0.4024], ["Si", 0.3333, 0.5, 0.4024], ["Si", 0.5, 0.8333, 0.4024], ["Si", 0.5, 0.3333, 0.4024], ["Si", 0.6667, 0.6667, 0.4024], ["Si", 0.8333, 0.0, 0.4024], ["Si", 0.6667, 0.1667, 0.4024], ["Si", 0.8333, 0.5, 0.4024], ["Si", 0.0, 0.8333, 0.4024], ["Si", 0.0, 0.3333, 0.4024], ["C", 1.0, 0.5, 0.3898], ["C", 0.1667, 0.8333, 0.3898], ["C", 0.0, 0.0, 0.3898], ["C", 0.1667, 0.3333, 0.3898], ["C", 0.3333, 0.6667, 0.3898], ["C", 0.3333, 0.1667, 0.3898], ["C", 0.5, 0.5, 0.3898], ["C", 0.6667, 0.8333, 0.3898], ["C", 0.5, 1.0, 0.3898], ["C", 0.6667, 0.3333, 0.3898], ["C", 0.8333, 0.6667, 0.3898], ["C", 0.8333, 0.1667, 0.3898], ["Si", 1.0, 0.5, 0.3514], ["Si", 0.1667, 0.8333, 0.3514], ["Si", 0.0, 0.0, 0.3514], ["Si", 0.1667, 0.3333, 0.3514], ["Si", 0.3333, 0.6667, 0.3514], ["Si", 0.3333, 0.1667, 0.3514], ["Si", 0.5, 0.5, 0.3514], ["Si", 0.6667, 0.8333, 0.3514], ["Si", 0.5, 1.0, 0.3514], ["Si", 0.6667, 0.3333, 0.3514], ["Si", 0.8333, 0.6667, 0.3514], ["Si", 0.8333, 0.1667, 0.3514], ["C", 0.1667, 0.6667, 0.3386], ["C", 0.3333, 0.0, 0.3386], ["C", 0.1667, 0.1667, 0.3386], ["C", 0.3333, 0.5, 0.3386], ["C", 0.5, 0.8333, 0.3386], ["C", 0.5, 0.3333, 0.3386], ["C", 0.6667, 0.6667, 0.3386], ["C", 0.8333, 0.0, 0.3386], ["C", 0.6667, 0.1667, 0.3386], ["C", 0.8333, 0.5, 0.3386], ["C", 0.0, 0.8333, 0.3386], ["C", 0.0, 0.3333, 0.3386], ["H", 0.1667, 0.6667, 0.3169], ["H", 0.3333, 0.0, 0.3169], ["H", 0.1667, 0.1667, 0.3169], ["H", 0.3333, 0.5, 0.3169], ["H", 0.5, 0.8333, 0.3169], ["H", 0.5, 0.3333, 0.3169], ["H", 0.6667, 0.6667, 0.3169], ["H", 0.8333, 0.0, 0.3169], ["H", 0.6667, 0.1667, 0.3169], ["H", 0.8333, 0.5, 0.3169], ["H", 0.0, 0.8333, 0.3169], ["H", 0.0, 0.3333, 0.3169], ["Si", 0.9992, 0.5038, 0.0003], ["Si", 0.1638, 0.8278, 0.0011], ["Si", 0.0031, 0.0001, 0.0015], ["Si", 0.1717, 0.3371, 0.9993], ["Si", 0.3336, 0.6677, 0.003], ["Si", 0.3283, 0.1609, 0.001], ["Si", 0.4932, 0.4981, 0.9993], ["Si", 0.6641, 0.8357, 0.9998], ["Si", 0.5026, 0.9979, 0.0014], ["Si", 0.6628, 0.3321, 0.9964], ["Si", 0.8321, 0.6687, 0.9981], ["Si", 0.8357, 0.1679, 0.9973], ["C", 0.1659, 0.6657, 0.0142], ["C", 0.3331, 0.9966, 0.0124], ["C", 0.1668, 0.1685, 0.0133], ["C", 0.3328, 0.5007, 0.0137], ["C", 0.5003, 0.8331, 0.0143], ["C", 0.4963, 0.3313, 0.0113], ["C", 0.6629, 0.6661, 0.0111], ["C", 0.8346, 0.9997, 0.0119], ["C", 0.6681, 0.1685, 0.0116], ["C", 0.8297, 0.499, 0.0113], ["C", 0.0001, 0.8325, 0.0129], ["C", 0.0022, 0.3358, 0.0109], ["Si", 0.1661, 0.6663, 0.0518], ["Si", 0.3333, 0.9992, 0.0511], ["Si", 0.1667, 0.1676, 0.0513], ["Si", 0.3331, 0.4997, 0.0514], ["Si", 0.5006, 0.8334, 0.0518], ["Si", 0.4996, 0.333, 0.0503], ["Si", 0.6657, 0.6664, 0.0502], ["Si", 0.8333, 0.9998, 0.0506], ["Si", 0.6676, 0.1679, 0.0502], ["Si", 0.832, 0.4991, 0.0501], ["Si", 0.9996, 0.8325, 0.0511], ["Si", 0.0002, 0.3336, 0.0502], ["C", 0.1667, 0.5, 0.0637], ["C", 0.3333, 0.8333, 0.0637], ["C", 0.1667, 1.0, 0.0637], ["C", 0.3333, 0.3333, 0.0637], ["C", 0.5, 0.6667, 0.0637], ["C", 0.5, 0.1667, 0.0637], ["C", 0.6667, 0.5, 0.0637], ["C", 0.8333, 0.8333, 0.0637], ["C", 0.6667, 1.0, 0.0637], ["C", 0.8333, 0.3333, 0.0637], ["C", 0.0, 0.6667, 0.0637], ["C", 0.0, 0.1667, 0.0637], ["Si", 0.1667, 0.5, 0.1021], ["Si", 0.3333, 0.8333, 0.1021], ["Si", 0.1667, 1.0, 0.1021], ["Si", 0.3333, 0.3333, 0.1021], ["Si", 0.5, 0.6667, 0.1021], ["Si", 0.5, 0.1667, 0.1021], ["Si", 0.6667, 0.5, 0.1021], ["Si", 0.8333, 0.8333, 0.1021], ["Si", 0.6667, 1.0, 0.1021], ["Si", 0.8333, 0.3333, 0.1021], ["Si", 0.0, 0.6667, 0.1021], ["Si", 0.0, 0.1667, 0.1021], ["C", 0.1667, 0.6667, 0.1149], ["C", 0.3333, 0.0, 0.1149], ["C", 0.1667, 0.1667, 0.1149], ["C", 0.3333, 0.5, 0.1149], ["C", 0.5, 0.8333, 0.1149], ["C", 0.5, 0.3333, 0.1149], ["C", 0.6667, 0.6667, 0.1149], ["C", 0.8333, 0.0, 0.1149], ["C", 0.6667, 0.1667, 0.1149], ["C", 0.8333, 0.5, 0.1149], ["C", 0.0, 0.8333, 0.1149], ["C", 0.0, 0.3333, 0.1149], ["Si", 0.1667, 0.6667, 0.1531], ["Si", 0.3333, 0.0, 0.1531], ["Si", 0.1667, 0.1667, 0.1531], ["Si", 0.3333, 0.5, 0.1531], ["Si", 0.5, 0.8333, 0.1531], ["Si", 0.5, 0.3333, 0.1531], ["Si", 0.6667, 0.6667, 0.1531], ["Si", 0.8333, 0.0, 0.1531], ["Si", 0.6667, 0.1667, 0.1531], ["Si", 0.8333, 0.5, 0.1531], ["Si", 0.0, 0.8333, 0.1531], ["Si", 0.0, 0.3333, 0.1531], ["C", 1.0, 0.5, 0.1658], ["C", 0.1667, 0.8333, 0.1658], ["C", 0.0, 0.0, 0.1658], ["C", 0.1667, 0.3333, 0.1658], ["C", 0.3333, 0.6667, 0.1658], ["C", 0.3333, 0.1667, 0.1658], ["C", 0.5, 0.5, 0.1658], ["C", 0.6667, 0.8333, 0.1658], ["C", 0.5, 1.0, 0.1658], ["C", 0.6667, 0.3333, 0.1658], ["C", 0.8333, 0.6667, 0.1658], ["C", 0.8333, 0.1667, 0.1658], ["Si", 1.0, 0.5, 0.2042], ["Si", 0.1667, 0.8333, 0.2042], ["Si", 0.0, 0.0, 0.2042], ["Si", 0.1667, 0.3333, 0.2042], ["Si", 0.3333, 0.6667, 0.2042], ["Si", 0.3333, 0.1667, 0.2042], ["Si", 0.5, 0.5, 0.2042], ["Si", 0.6667, 0.8333, 0.2042], ["Si", 0.5, 1.0, 0.2042], ["Si", 0.6667, 0.3333, 0.2042], ["Si", 0.8333, 0.6667, 0.2042], ["Si", 0.8333, 0.1667, 0.2042], ["C", 0.1667, 0.6667, 0.217], ["C", 0.3333, 0.0, 0.217], ["C", 0.1667, 0.1667, 0.217], ["C", 0.3333, 0.5, 0.217], ["C", 0.5, 0.8333, 0.217], ["C", 0.5, 0.3333, 0.217], ["C", 0.6667, 0.6667, 0.217], ["C", 0.8333, 0.0, 0.217], ["C", 0.6667, 0.1667, 0.217], ["C", 0.8333, 0.5, 0.217], ["C", 0.0, 0.8333, 0.217], ["C", 0.0, 0.3333, 0.217], ["H", 0.1667, 0.6667, 0.2387], ["H", 0.3333, 0.0, 0.2387], ["H", 0.1667, 0.1667, 0.2387], ["H", 0.3333, 0.5, 0.2387], ["H", 0.5, 0.8333, 0.2387], ["H", 0.5, 0.3333, 0.2387], ["H", 0.6667, 0.6667, 0.2387], ["H", 0.8333, 0.0, 0.2387], ["H", 0.6667, 0.1667, 0.2387], ["H", 0.8333, 0.5, 0.2387], ["H", 0.0, 0.8333, 0.2387], ["H", 0.0, 0.3333, 0.2387], ["O", 0.7796, 0.7769, 0.9031], ["B", 0.8192, 0.7954, 0.8783], ["Sr", 0.4493, 0.2377, 0.6779], ["Sr", 0.8296, 0.9116, 0.6312], ["B", 0.2896, 0.6271, 0.945], ["O", 0.5728, 0.4512, 0.8833], ["O", 0.0758, 0.0796, 0.7315], ["O", 0.6051, 0.1667, 0.8763], ["O", 0.0739, 0.3164, 0.6726], ["O", 0.6383, 0.3314, 0.5885], ["O", 0.9157, 0.3964, 0.7286], ["O", 0.6008, 0.4614, 0.647], ["O", 0.8154, 0.6971, 0.7223], ["B", 0.4948, 0.6575, 0.7407], ["B", 0.7316, 0.5858, 0.7085], ["O", 0.7432, 0.1344, 0.7167], ["B", 0.9932, 0.3105, 0.5992], ["O", 0.5662, 0.8068, 0.7439], ["B", 0.4693, 0.4734, 0.8777], ["Sr", 0.1993, 0.6888, 0.6229], ["O", 0.3607, 0.9533, 0.8864], ["B", 0.5933, 0.9353, 0.9533], ["O", 0.5084, 0.5428, 0.5889], ["O", 0.1578, 0.804, 0.9672], ["O", 0.507, 0.1698, 0.6238], ["O", 0.5354, 0.6925, 0.6287], ["O", 0.4751, 0.931, 0.8523], ["B", 0.1611, 0.3712, 0.7785], ["O", 0.6981, 0.2539, 0.8134], ["O", 0.9947, 0.4643, 0.5904], ["B", 0.1989, 0.1281, 0.715], ["B", 0.9516, 0.4121, 0.8392], ["B", 0.6428, 0.5815, 0.6587], ["O", 0.3257, 0.5383, 0.932], ["O", 0.6437, 0.8093, 0.5885], ["Sr", 0.4992, 0.1298, 0.9315], ["O", 0.4905, 0.0021, 0.5897], ["O", 0.9439, 0.5184, 0.8299], ["O", 0.4034, 0.8329, 0.7842], ["B", 0.8301, 0.0575, 0.783], ["B", 0.4999, 0.9465, 0.6627], ["O", 0.0334, 0.0109, 0.9678], ["B", 0.1059, 0.7169, 0.7474], ["O", 0.8336, 0.6818, 0.966], ["O", 0.9644, 0.3172, 0.8521], ["O", 0.6447, 0.3294, 0.9636], ["B", 0.1652, 0.0701, 0.955], ["Sr", 0.748, 0.4802, 0.7583], ["B", 0.3341, 0.4241, 0.9495], ["O", 0.3177, 0.1208, 0.7196], ["O", 0.8605, 0.1916, 0.588], ["O", 0.159, 0.0799, 0.9271], ["O", 0.2042, 0.3478, 0.9663], ["Sr", 0.6818, 0.4427, 0.8385], ["O", 0.3749, 0.4996, 0.8689], ["O", 0.3401, 0.3282, 0.9285], ["O", 0.135, 0.8257, 0.5884], ["B", 0.4795, 0.0325, 0.6161], ["Sr", 0.7908, 0.9222, 0.7121], ["O", 0.1059, 0.2467, 0.906], ["O", 0.6132, 0.9681, 0.9271], ["B", 0.4942, 0.0379, 0.8727], ["O", 0.8643, 0.6808, 0.5868], ["O", 0.0199, 0.4919, 0.6541], ["O", 0.508, 0.9808, 0.968], ["O", 0.5517, 0.7199, 0.7966], ["Sr", 0.8734, 0.0255, 0.9306], ["O", 0.9445, 0.0549, 0.6724], ["B", 0.9043, 0.8386, 0.8434], ["Sr", 0.1682, 0.4864, 0.8908], ["B", 0.9798, 0.9667, 0.8007], ["B", 0.8298, 0.2647, 0.7229], ["O", 0.486, 0.0257, 0.6815], ["O", 0.6571, 0.5652, 0.7993], ["O", 0.5538, 0.5854, 0.7581], ["O", 0.3388, 0.6534, 0.6583], ["O", 0.1277, 0.3287, 0.5885], ["O", 0.438, 0.9295, 0.6356], ["B", 0.513, 0.6747, 0.5993], ["B", 0.4755, 0.7283, 0.6502], ["O", 0.6524, 0.4503, 0.7041], ["Sr", 0.1877, 0.5506, 0.6994], ["O", 0.8524, 0.7123, 0.8586], ["O", 0.5698, 0.8649, 0.664], ["O", 0.3824, 0.576, 0.7253], ["O", 0.1918, 0.6621, 0.9329], ["B", 0.202, 0.2254, 0.919], ["O", 0.989, 0.9481, 0.5899], ["O", 0.9053, 0.0885, 0.7597], ["O", 0.8604, 0.9179, 0.8595], ["O", 0.628, 0.2161, 0.7658], ["O", 0.6503, 0.8561, 0.9663], ["O", 0.2973, 0.1251, 0.9675], ["O", 0.0676, 0.014, 0.7793], ["O", 0.9817, 0.7851, 0.6274], ["B", 0.0622, 0.1803, 0.6777], ["O", 0.7163, 0.0751, 0.7892], ["O", 0.0219, 0.5406, 0.9671], ["O", 0.3726, 0.1937, 0.5886], ["O", 0.986, 0.8757, 0.8205], ["O", 0.1965, 0.7583, 0.7284], ["O", 0.469, 0.4919, 0.9657], ["O", 0.0237, 0.6728, 0.768], ["B", 0.1171, 0.6719, 0.9561], ["Sr", 0.6683, 0.5476, 0.9343], ["B", 0.6777, 0.1908, 0.7887], ["B", 0.4895, 0.7834, 0.784], ["B", 0.996, 0.8123, 0.5997], ["Sr", 0.1742, 0.7013, 0.8101], ["O", 0.7049, 0.6978, 0.6721], ["B", 0.3391, 0.8455, 0.8666], ["Sr", 0.47, 0.9976, 0.734], ["O", 0.3379, 0.6779, 0.9699], ["O", 0.233, 0.7168, 0.8605], ["Sr", 0.7387, 0.0766, 0.8418], ["O", 0.3736, 0.6736, 0.5899], ["O", 0.8401, 0.1612, 0.9652], ["O", 0.1585, 0.2637, 0.7667], ["B", 0.5043, 0.2387, 0.5997], ["B", 0.0529, 0.1067, 0.7587], ["O", 0.8713, 0.001, 0.8048], ["B", 0.5901, 0.6193, 0.7847], ["B", 0.0235, 0.3678, 0.6509], ["O", 0.9834, 0.2886, 0.6277], ["O", 0.1651, 0.4744, 0.7911], ["Sr", 0.8309, 0.5067, 0.6234], ["O", 0.1882, 0.1914, 0.69]]}, "definitions": "The barrier for holes is the channel's valence edge less the insulator's, and that for electrons is the insulator's conduction edge less the channel's. By our own rule, the glass's valence edge passes over one filled level for every 20 anions, which in oxides usually puts it 0.2 to 0.7 eV under the highest, and with nitrogen can put it further. Its conduction edge passes over up to as many empty levels that are spread over fewer than ten atoms.", "run_times": ["r²SCAN and HSE06 on the channel's crystal (8 atoms): 8 s on 16 vCPUs (Intel Xeon).", "melt, quench and vibrations of the glass with PET-MAD, 6 runs (122 atoms): 3,415 to 3,608 s each on 4 vCPUs (AMD EPYC).", "r²SCAN relaxation of the glass in the DFT code, 6 runs (122 atoms): 306 to 1,105 s each on 16 vCPUs (AMD EPYC, Intel Xeon).", "levels of the glass in the DFT code, once with HSE06 and twice with dielectric-dependent PBE0, 6 runs (122 atoms): 267 to 363 s each on 16 vCPUs (AMD EPYC).", "melt and quench of the insulator on the channel with PET-MAD, 10 runs (295 atoms): 872 to 2,196 s each on 16 vCPUs (AMD EPYC, Intel Xeon).", "r²SCAN relaxation of the stack in the DFT code, 10 runs (391 atoms): 268 to 475 s each on 16 vCPUs (AMD EPYC, Intel Xeon)."]}